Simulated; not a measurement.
{"formula": "NaCuF5", "space_group": "C2/c", "property": "refractive index and optical absorption", "method": {"name": "r²SCAN by independent particles, moved to HSE06's gap, without excitons, local fields, phonons or spin–orbit coupling", "program": "dft", "known_error": "We have no test on magnets, and in our tests on 54 other crystals with direct gaps over 1.2 eV, it missed the refractive index measured below the gap by 3% on average."}, "notes": ["The onsets share the error of HSE06's gap. In our tests on 44 magnetic insulators of 3d metals, HSE06 missed the measured gap, mostly an edge of absorption, by 0.7 eV on average, and was usually too wide.", "Coordinates of k are in the reciprocal axes of the conventional cell.", "The remaining notes are on the crystal's structure and ground state.", "r²SCAN can choose the wrong magnetic order, or give one to a crystal that really has none."], "caution": "Some of these results are doubtful; see the notes after them.", "structure": {"cell": {"a": 8.756, "b": 6.063, "c": 7.594, "beta": 115.1}, "sites": [["Na", "4e", 0, 0.4663, 0.25], ["Cu", "4a", 0, 0, 0], ["F", "4e", 0, 0.0501, 0.25], ["F", "8f", 0.0456, 0.284, -0.0031], ["F", "8f", 0.2154, 0.0625, 0.6136]], "relaxed_in": "r²SCAN", "starting_structure": "a calculated one from the Alexandria database"}, "values": {"refractive_index_at_long_wavelengths": 2.13, "electronic_permittivity": 4.53, "refractive_index_at_589_nm": 2.75, "refractive_index_at_589_nm_by_polarisation": {"perpendicular to the bc plane": 1.96, "along b": 2.02, "along c": 3.85}, "birefringence_at_long_wavelengths": 0.773, "birefringence_at_589_nm": 1.898, "abbe_number": null, "onset_of_direct_absorption_at_1_per_μm_eV": 2.5, "onset_above_band_gap_eV": 0.09, "onset_of_direct_absorption_at_10_per_μm_eV": 2.5, "direct_absorption_at_589_nm_per_μm": 0, "efficiency_of_an_ideal_solar_cell_0.5_μm_thick_by_direct_absorption_percent": 12.0}, "ground_state": {"method": "r²SCAN", "program": "dft", "energy_above_hull_meV_per_atom": 30, "magnetic_order": "antiferromagnetic"}, "notes_on_the_results": {"notes": ["Every transition is moved up by 1.58 eV, which makes the least direct gap 2.50 eV, as in HSE06. The band gap in HSE06 is 2.41 eV, and without phonons nothing is absorbed between the two.", "The transition across r²SCAN's least direct gap, at the zone-boundary point k = (0.5, 0.5, −0.5), is weak: its Kane energy 2|p|²/m is 0.53 eV, as a mean over polarisations. No transition at that point up to 3.0 eV higher has a mean Kane energy of 1 eV. But absorption is strong just above that gap, so the transition across the least direct gap doesn't describe the edge.", "Some polarisation reaches 1 per μm at 2.50 eV, and at 2.80 eV all of them do, a spread of 0.30 eV. The first polarisation lies along c and the last perpendicular to the bc plane, 89° apart.", "Up to 10 eV, the mean ε₂, smoothed by 0.1 eV, has peaks of 16 at 2.6 eV, 3.5 at 4.0 eV, 6.5 at 5.7 eV and 0.30 at 7.1 eV.", "The mean index rises by 2.8300 from 656 to 486 nm, for an Abbe number of 0.6, which doesn't count, since the crystal absorbs at or near those wavelengths.", "Sunlight (AM1.5G) offers 7.4 mA/cm² above the band gap of 2.41 eV, of which a film 500 nm thick on a mirror, with no reflection at its front, absorbs 6.2 by direct transitions. With only the radiative loss of a perfect absorber with that gap, a film's efficiency would be 12.0%. That is as uncertain as the absorption near the edge.", "The shift exceeds the gap that it corrects, so the strength of the absorption near the edge is uncertain. Where that absorption is strong, the index is uncertain too, even at long wavelengths. In a magnet one shift for all transitions is crude, and those within an ion's own shell, which colour many such crystals, are missing.", "The remaining notes are on the crystal's structure and ground state.", "Without a U, the gap in r²SCAN of a compound with moments on an open d shell can be several times too narrow."]}, "run_times": {"this_property": ["HSE06 single point with band energies (14 atoms, 45 k-points, bands at 8 k-points, spin-polarised): 49 s on 16 vCPUs (Intel Xeon).", "r²SCAN single point with independent-particle optics (14 atoms, 245 k-points, 104 bands, k·p interpolation between the k-points, spin-polarised): 73 s on 16 vCPUs (Intel Xeon).", "r²SCAN single point with independent-particle optics (14 atoms, 245 k-points, 1 k-point for the optics, 19 empty bands, spin-polarised): 27 s on 16 vCPUs (AMD EPYC).", "Together these used 40 vCPU-minutes."]}}